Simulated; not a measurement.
{"formula": "ZrPd5Al", "space_group": "P4/mmm", "property": "Bader charges", "method": {"name": "r²SCAN, with Bader's analysis of the density", "program": "our DFT code", "known_error": "In our tests on over 100 crystals, our DFT code's and VASP's mean charges of an element differed by 0.01 e in the median, and by about 0.3 e at most, in perchlorates, where our DFT code's match a calculation with all the electrons."}, "notes": ["Sites are numbered by element in the order of the structure's list, and are given only where an element's atoms differ by 0.05 e or more.", "A Bader charge is not an oxidation state: in a salt it's usually smaller, and in an alloy it also counts how the atoms share the space.", "Our own script averages the atoms' charges, and gives any maximum of the density on a bond between two like atoms of a non-metal or metalloid to those atoms.", "Electrons between the atoms, as in an electride, count as an atom's unless the density has a maximum there."], "values": {"mean_charges_e": {"Zr": 1.81, "Pd": -0.76, "Al": 1.97}, "charges_of_unlike_sites_e": {"Pd1": -0.55, "Pd2": -0.81}, "mean_basin_volumes_Å3": {"Zr": 12.5, "Pd": 18.8, "Al": 5.7}}, "structure": {"cell": {"a": 4.021, "c": 6.934}, "sites": [["Zr", "1a", 0, 0, 0], ["Pd", "1c", 0.5, 0.5, 0], ["Pd", "4i", 0, 0.5, 0.2855], ["Al", "1d", 0.5, 0.5, 0.5]], "relaxed_in": "r²SCAN", "starting_structure": "a calculated one from the Alexandria database"}, "ground_state": {"method": "r²SCAN", "program": "our DFT code", "energy_above_hull_meV_per_atom": 38, "magnetic_order": "none"}, "run_times": {"this_property": ["Our DFT code, r²SCAN single point with Bader charges (7 atoms, 720 k-points): 19 s on 4 vCPUs (AMD EPYC)."]}}